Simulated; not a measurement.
{"formula": "Re3B", "space_group": "Cmcm", "property": "the elastic constants, and the bulk, shear and Young's moduli, in HSE06+D3", "method": {"name": "small strains in HSE06, starting from the crystal as relaxed in HSE06+D3", "program": "dft", "run_in": "HSE06+D3", "as_run": ["The DFT code strained the relaxed crystal in HSE06+D3. Its stresses are corrected for a coarse k-mesh by runs of r²SCAN+rVV10. r²SCAN+rVV10 has next to no gap there, so a second coarse mesh checks that correction."], "by_quantity": ["elastic constant C₁₁, elastic constant C₁₂, elastic constant C₁₃, elastic constant C₃₃, elastic constant C₄₄, elastic constant C₆₆: HSE06+D3; from a calculation that gave no moduli"], "in_general": "The crystal is relaxed in HSE06, with D3 dispersion if its ground state is in HSE06+D3 or has layers, chains or molecules, and strained slightly along each independent direction, in its magnetic order. Each cell's atoms are relaxed on a coarse k-mesh, and r²SCAN's change of stress on a fine one corrects for that, except in magnetic, correlated or nearly gapless insulators. The moduli are Hill's means at 0 K. The DFT code relaxes the crystal and each strained cell's atoms, and gives the stresses. Our own scripts combine them and fit the constants.", "caveats": ["Those differ slightly, which adds to the error of any difference between the runs, and can by itself fail a check.", "This is the usual orthorhombic Re₃B. A monoclinic form has been made under high pressure, of which we have no coordinates."]}, "notes": ["The DFT code strained the relaxed crystal in HSE06+D3. Its stresses are corrected for a coarse k-mesh by runs of r²SCAN+rVV10. r²SCAN+rVV10 has next to no gap there, so a second coarse mesh checks that correction."], "caution": "Some of these results are doubtful; see the notes after them.", "values": {"bulk_modulus_in_HSE06+D3_in_GPa": null, "shear_modulus_in_HSE06+D3_in_GPa": null, "Young's_modulus_in_HSE06+D3_in_GPa": null}, "structure": {"cell": {"a": 2.858, "b": 9.236, "c": 7.193}, "sites": [["Re", "4c", 0, 0.0755, 0.25], ["Re", "8f", 0, 0.3674, 0.0647], ["B", "4c", 0, 0.7546, 0.25]], "relaxed_in": "HSE06+D3", "starting_structure": "a measured one from the Crystallography Open Database"}, "notes_on_the_results": {"notes": ["Elastic constants in GPa (atoms relaxed under strains of about 2%, x along a and y in the plane of a and b): C₁₁ = 688, C₁₂ = 310, C₁₃ = 318, C₂₂ = 694, C₂₃ = 318, C₃₃ = 660, C₄₄ = −30.9, C₅₅ = 300, C₆₆ = 281.", "The crystal is mechanically unstable, and has no moduli: the strain ε₄ lowers its energy.", "A strain moves atoms by up to 0.09 Å, so a constant may depend on the strain's size.", "With 192 k-points on the coarse mesh in place of 144, it isn't clearly stable either."], "on_the_method": {"caveats": ["The crystal is mechanically unstable, and has no moduli: the strain ε₄ lowers its energy.", "With 192 k-points on the coarse mesh in place of 144, it isn't clearly stable either."]}}, "run_times": {"this_calculation": ["r²SCAN+rVV10 relaxation in a fixed cell for the elastic constants, 7 runs (8 atoms, 5,760 k-points): from 1.9 min (5 steps) to 6.7 min (6 steps) on 16 vCPUs (AMD EPYC), summing to 23 min.", "HSE06+D3 relaxation in a fixed cell for the elastic constants, 6 runs (8 atoms, 144 k-points): from 2.4 min (7 steps) to 4.7 min (5 steps) on 16 vCPUs, summing to 21 min.", "r²SCAN+rVV10 single point for the elastic constants, 12 runs (8 atoms): from 4 s (144 k-points) to 18 s (192 k-points) on 4 vCPUs, summing to 2.5 min.", "r²SCAN+rVV10 single point for the elastic constants, 6 runs (8 atoms, 5,760 k-points): 23 to 68 s each on 16 vCPUs, summing to 3.5 min.", "HSE06+D3 single point for the elastic constants, 6 runs (8 atoms, 192 k-points): 33 s to 2.8 min each on 16 vCPUs, summing to 12 min.", "Together these used 16 vCPU-hours."]}}